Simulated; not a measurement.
{"formula": "VRh", "space_group": "Cmmm", "property": "surface energy and work function", "of": {"face": "(0 1 0)", "termination": "half a plane of V, with Rh at 1.45 Å beneath it as cut"}, "method": {"name": "r²SCAN on a slab", "program": "dft"}, "notes": ["The cut leaves half of one plane on each side, and a face that ends in a whole plane can have very different values.", "The cut breaks 49.9 V–Rh (2.63 to 2.64 Å) and 6.2 Rh–Rh (2.90 Å) bonds per nm², for the two new faces together.", "The slab is bare and stoichiometric. A learned potential (PET-OMat) chose its cut and starting positions, from which r²SCAN relaxed it."], "caution": "Some of these results are doubtful; see the notes after them.", "structure": {"cell": {"a": 5.744, "b": 6.7, "c": 2.793}, "sites": [["V", "4g", 0.2054, 0, 0], ["Rh", "4j", 0, 0.2836, 0.5]], "relaxed_in": "r²SCAN", "starting_structure": "a calculated one from the Materials Project", "slab": {"atoms": 32, "thickness_A": 13.4, "surface_cell": {"a": 2.79, "b": 11.49, "gamma": 90.0}}}, "values": {"surface_energy_J_per_m2": null, "work_function_eV": null}, "ground_state": {"method": "r²SCAN", "program": "dft", "energy_above_hull_meV_per_atom": 0, "magnetic_order": "antiferromagnetic", "kind_of_order_is_decided_in_this_method": false}, "notes_on_the_results": {"notes": ["The slab, or the cell that it's set against, may not have kept the crystal's state of spins and orbitals. So its figures are unreliable, and none is given as a value.", "The remaining notes are on the crystal's structure and ground state.", "The magnetic order is undecided, since the lowest states are too close to rank with confidence. DFT often gives a metal weak moments that the real one lacks, so this one's may not be real."], "on_the_method": {"known_error": "None applies, since it gives no value."}}, "run_times": {"this_property": ["The learned potential PET-OMat, first guess at the structure, which DFT may not use (4 atoms): 12 s on 4 vCPUs (Intel Xeon).", "The learned potential PET-OMat, screening and relaxations of candidate slabs, 3 runs (at most 96 atoms): from 29 s (1 face) to 85 s (12 faces) on 16 vCPUs, summing to 2.4 min.", "r²SCAN relaxation in a fixed cell, 6 runs (spin-polarised, cell with vacuum): from 91 s (12 atoms, 117 k-points, 4 steps) to 61 min (32 atoms, 52 k-points, 10 steps) on 16 vCPUs (AMD EPYC), summing to 81 min.", "r²SCAN single point, 11 runs (spin-polarised): from 70 s (4 atoms, 4,140 k-points) to 8.3 min (32 atoms, 100 k-points, cell with vacuum) on 16 vCPUs, summing to 38 min.", "Together these used 32 vCPU-hours.", "These runs were for 6 cuts of its faces together."]}}